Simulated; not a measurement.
{"formula": "NiAsO2", "space_group": "P1", "property": "refractive index and optical absorption", "method": {"name": "r²SCAN+U by independent particles, moved to HSE06's gap, without excitons, local fields, phonons or spin–orbit coupling", "program": "dft", "known_error": "We have no test on magnets, and in our tests on 54 other crystals with direct gaps over 1.2 eV, it missed the refractive index measured below the gap by 3% on average."}, "notes": ["In a magnet one shift for all transitions is crude, and those within an ion's own shell, which colour many such crystals, are missing.", "The onsets share the error of HSE06's gap. In our tests on 44 magnetic insulators of 3d metals, HSE06 missed the measured gap, mostly an edge of absorption, by 0.7 eV on average, and was usually too wide.", "The remaining notes are on the crystal's structure and ground state.", "In our tests on oxides of divalent Mn or Ni, the gap in r²SCAN with a U was mostly too narrow, by up to 1.8 eV.", "r²SCAN+U can choose the wrong magnetic order, or give one to a crystal that really has none."], "structure": {"cell": {"a": 4.069, "b": 5.091, "c": 5.812, "alpha": 69.85, "beta": 79.7, "gamma": 72.17}, "sites": [["Ni", "1a", 0, 0, 0], ["Ni", "1a", 0.1866, 0.7182, 0.6181], ["As", "1a", 0.6544, 0.6695, 0.8609], ["As", "1a", 0.7716, 0.4344, 0.4213], ["O", "1a", 0.0171, 0.6911, 0.3243], ["O", "1a", 0.0682, 0.1368, 0.598], ["O", "1a", 0.5191, 0.9558, 0.9856], ["O", "1a", 0.8015, 0.3508, 0.1308]], "relaxed_in": "r²SCAN+U (U = 2.4 eV on Ni)", "starting_structure": "a calculated one from the Alexandria database"}, "values": {"refractive_index_at_long_wavelengths": 2.46, "electronic_permittivity": 6.04, "refractive_index_at_589_nm": 3.33, "refractive_index_at_589_nm_by_polarisation": {"at 36° from b": 2.31, "at 16° from c": 2.86, "at 6° from a": 4.45}, "birefringence_at_long_wavelengths": 0.569, "birefringence_at_589_nm": 2.136, "abbe_number": null, "onset_of_direct_absorption_at_1_per_μm_eV": 2.17, "onset_above_band_gap_eV": 0.31, "onset_of_direct_absorption_at_10_per_μm_eV": 2.19, "direct_absorption_at_589_nm_per_μm": 0, "efficiency_of_an_ideal_solar_cell_0.5_μm_thick_by_direct_absorption_percent": 16.0}, "ground_state": {"method": "r²SCAN+U", "program": "dft", "energy_above_hull_meV_per_atom": 273, "magnetic_order": "antiferromagnetic"}, "notes_on_the_results": {"notes": ["Every transition is moved up by 0.77 eV, which makes the least direct gap 2.17 eV, as in HSE06. The band gap in HSE06 is 1.86 eV, and without phonons nothing is absorbed between the two.", "The transition across r²SCAN+U's least direct gap is weak: its Kane energy 2|p|²/m is 0.54 eV, as a mean over polarisations. No transition at that point up to 3.0 eV higher has a mean Kane energy of 1 eV. But absorption is strong just above that gap, so the transition across the least direct gap doesn't describe the edge.", "The polarisations' onsets lie close together: their spread, from where one reaches 1 per μm to where all do, is 0.08 eV.", "Up to 9 eV, the mean ε₂, smoothed by 0.1 eV, has peaks of 8.4 at 2.3 eV, 3.8 at 3.6 eV and 4.6 at 7.1 eV.", "The mean index doesn't rise from 656 nm to 486, where it is 2.88 and 1.87, so it has no Abbe number.", "Sunlight (AM1.5G) offers 18.0 mA/cm² above the band gap of 1.86 eV, of which a film 500 nm thick on a mirror, with no reflection at its front, absorbs 11.2 by direct transitions. With only the radiative loss of a perfect absorber with that gap, a film's efficiency would be 16.0%. With so indirect a gap a real film also absorbs with a phonon's help, as silicon does, and could be far more efficient."]}, "run_times": {"this_property": ["HSE06 single point with band energies (16 atoms, 48 k-points, bands at 8 k-points, spin-polarised): 86 s on 16 vCPUs (AMD EPYC).", "r²SCAN+U single point with independent-particle optics (16 atoms, 210 k-points, 157 bands, k·p interpolation between the k-points, spin-polarised): 2.1 min on 16 vCPUs (AMD EPYC).", "r²SCAN+U single point with independent-particle optics (16 atoms, 210 k-points, 1 k-point for the optics, 41 empty bands, spin-polarised): 1.8 min on 16 vCPUs (AMD EPYC).", "Together these used 85 vCPU-minutes."]}}